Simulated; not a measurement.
{"formula": "Ba2Pt4Sn3As", "space_group": "P-4m2", "property": "plasma frequency and Fermi velocity", "method": {"name": "r²SCAN", "program": "The DFT code and BoltzTraP2 26.3.1", "known_error": "In our tests on 28 metals, its plasma frequencies missed the measured ones by 13% in the median and were mostly too high, most of all in the magnets Fe and FeSn, at 1.7 and 2.6 times the measured."}, "notes": ["BoltzTraP2 interpolated the bands from 228 irreducible k-points. The sums over the Fermi surface are at 300 K, without spin–orbit coupling. The plasma frequency is Drude's, unscreened. All electrons are taken to have one mean free path λ, which isn't calculated. Correlations that make electrons heavier are left out."], "values": {"plasma_frequency_eV": 3.94, "rms_fermi_velocity_1e5_m_per_s": 5.31, "resistivity_times_mean_free_path_1e-16_ohm_m2": 18.0, "lowest_plasma_frequency_eV": 2.04, "highest_plasma_frequency_eV": 4.6, "resistivity_times_mean_free_path_along_best_axis_1e-16_ohm_m2": 12.8, "resistivity_times_mean_free_path_along_worst_axis_1e-16_ohm_m2": 90.0}, "structure": {"cell": {"a": 4.761, "c": 10.431}, "sites": [["Ba", "2g", 0, 0.5, 0.255], ["Pt", "1a", 0, 0, 0], ["Pt", "1b", 0.5, 0.5, 0], ["Pt", "2g", 0, 0.5, 0.6156], ["Sn", "1c", 0.5, 0.5, 0.5], ["Sn", "2g", 0, 0.5, 0.8785], ["As", "1d", 0, 0, 0.5]], "relaxed_in": "r²SCAN", "starting_structure": "a calculated one from the Alexandria database"}, "ground_state": {"method": "r²SCAN", "program": "dft", "energy_above_hull_meV_per_atom": 69, "magnetic_order": "none"}, "notes_on_the_results": {"notes": ["The plasma frequency is 4.60 eV in the ab plane and 2.04 along c, with a root mean square of 3.94. On their own k-mesh, these sums have 0.50 states per eV and atom at the Fermi level.", "The resistivity times λ is 12.8 × 10⁻¹⁶ Ω m² in the ab plane and 90.0 along c, with a harmonic mean of 18.0."]}, "run_times": {"this_property": ["r²SCAN single point with band energies (10 atoms, 192 k-points, bands at 40 k-points): 46 s on 4 vCPUs (Intel Xeon).", "r²SCAN single point with band energies, 4 runs (10 atoms, 192 k-points): from 22 s (bands at 105 k-points) to 67 s (bands at 320 k-points) on 16 vCPUs (Intel Xeon), summing to 3.0 min.", "BoltzTraP2, band interpolation and Boltzmann transport, 3 runs (10 atoms, 7 bands): from 6 s (40 irreducible k-points) to 7 s (228 irreducible k-points) on 4 vCPUs (Intel Xeon), summing to 19 s.", "Together these used 53 vCPU-minutes."]}}